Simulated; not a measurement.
{"formula": "PuPoO4", "space_group": "I4_1/amd", "property": "magnetic ground state among collinear orders", "method": {"name": "r²SCAN+U (U = 1 eV on Pu)", "program": "dft", "known_error": "Our tests don't give its error for the magnetic order of a compound of Np or Pu, and it can choose the wrong order, or give one to a crystal that really has none."}, "notes": ["The moments are spins alone, and a site's is that within a sphere whose radius is about 0.4 of its atom's shortest bond.", "The values with spin–orbit coupling rest on a further run, with no atom moved and the spins started along c. All the others leave it out. A small change in an actinide's spin doesn't show that the coupling matters little.", "Nearly all the compounds of Po from which the hull is built are copies of like elements' compounds, so a missing competing phase is likelier than usual.", "The moments on plutonium are the spins alone, without the orbital moment, which opposes the spin and is usually as large or larger. The real moments on plutonium, and their order, may be quite different, or they may vanish."], "caution": "Some of these results are doubtful; see the notes after them.", "values": {"magnetic_order": "ferromagnetic", "kind_of_order_is_decided_in_this_method": true, "net_moment_μB_per_formula_unit": 4.0, "magnetisation_T": 0.58, "site_moments_μB": {"Pu": 3.66}, "with_spin_orbit": {"sizes_of_spin_moments_μB": {"Pu": 3.49}, "net_spin_moment_μB_per_formula_unit": 3.85}, "without_it_on_the_same_k_points": {"sizes_of_spin_moments_μB": {"Pu": 3.66}, "net_spin_moment_μB_per_formula_unit": 4.0}, "list_of_orders": [{"order": "parallel spins", "energy_meV_per_magnetic_atom": 0}, {"order": "spins opposed in 1/4 of the Pu–Pu pairs at 3.84 Å and 5/8 at 6.65 Å", "energy_meV_per_magnetic_atom": 0.8}, {"order": "spins opposed in half of the Pu–Pu pairs at 3.84 Å and 3/4 at 6.65 Å", "energy_meV_per_magnetic_atom": 0.9}, {"order": "spins opposed in 1/4 of the Pu–Pu pairs at 3.84 Å and half at 6.65 Å", "energy_meV_per_magnetic_atom": 1.4}, {"order": "spins opposed in all of the Pu–Pu pairs at 3.84 Å and half at 6.65 Å", "energy_meV_per_magnetic_atom": 5.2}]}, "structure": {"origin_choice": 2, "cell": {"a": 5.429, "c": 10.848}, "sites": [["Pu", "4a", 0, 0.75, 0.125], ["Po", "4b", 0, 0.25, 0.375], ["O", "16f", 0.2494, 0, 0]], "relaxed_in": "r²SCAN+U (U = 1 eV on Pu)", "starting_structure": "a calculated one, made by putting other elements into a structure from the Materials Project or the Crystallography Open Database, with its cell estimated from like compounds, by learned potentials and a fit to DFT's volumes"}, "ground_state": {"method": "r²SCAN+U", "program": "dft", "energy_above_hull_meV_per_atom": 39}, "notes_on_the_results": {"notes": ["By their coarse meshes of k-points, the list's energies can be several meV off.", "This is the lowest state found from ten collinear starts. The list's distances and energies, per Pu, are from rougher runs with fewer k-points, on the structure relaxed from parallel spins. With the two compared states relaxed and with the full k-points, the best other state lies 0.7 meV per Pu higher. The list leaves out further states, from +2.1 up.", "An order of the f orbitals shifts atoms by up to 0.04 Å, which is averaged out in the structure that is given. Before that averaging, Pu has 8 O (6 at 2.34, 1 at 2.37 and 1 at 2.38 Å).", "The electrons with a U may settle in several states, and this is the lowest that a search found in this cell. The orbitals with a U have less symmetry than the starting structure, and the atoms were free to follow. A run that starts from free atoms' orbitals, with high parallel spins, ends instead in another insulating state. Before DFT's relaxation, which may have begun from a structure that a learned potential had relaxed, that lies 9 meV per atom above the lowest state that a search of the orbitals finds."]}}